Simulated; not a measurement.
{"material": "amorphous Si₈₃Al₁₇ oxide", "nominal_atomic_percent": {"Al": 5.83, "O": 65.69, "Si": 28.47}, "how_its_cells_were_made": "The learned potential PET-MAD-S 1.6 cooled 6 melts of about 102 atoms (starting temperature 3800 to 4500 K) at 83 to 99 K/ps, with its pressure corrected to DFT's, to 45% of their starting temperature, and then to 300 K in a few ps. VASP, in r²SCAN+rVV10 without spin, then relaxed each glass's atoms and volume at 0 K. Springs kept the hot anions from pairing. So fast a quench leaves more disorder than a real glass has, and the composition may really crystallise or unmix.", "cells": 6, "density": {"method": "The volume that VASP's r²SCAN+rVV10 gave after the learned potential's quench.", "known_error": "It was 4% from the measured density (root mean square) in 45 oxide glasses and dense films.", "g_per_cm3": 2.3}, "thermal_conductivity": {"method": "Calculated by the harmonic theory of Allen and Feldman, in r²SCAN+rVV10 without spin, by our plane-wave PAW DFT code. That relaxed each cell's atoms again at its volume, to 0.003 eV/Å, and found its force constants by perturbation theory, at 500 eV and Γ. They were interpolated to 4×4×4 wavevectors, with the long-ranged forces of the Born charges. A mode's diffusivity sums its couplings to the others by the heat flux, and we gave that sum's delta function a Gaussian's standard deviation of 1.5 meV, which is four spacings of the lower half of the modes. The modes have Bose–Einstein statistics, and the structure is frozen at every temperature. Anharmonicity, the long free paths of sound waves, any electrons' heat and a film's interfaces are left out.", "known_error": "It usually reads low, and it failed its check on films. For about 55 bulk oxide glasses at room temperature, it gave a median 0.8 of the measured value, and 0.65 to 1.1 for eight in ten. About a quarter of those were measured as diffusivities, which we multiplied by our own heat capacities. For 19 oxide and nitride films the median was 0.8 too, but that range was 0.5 to 1.6, and it predicted the changes between one laboratory's films no better than assuming none. In–Zn and In–Ga–Zn oxides read 0.45 to 0.75, and no oxide of Hf or Zr could be checked. Other temperatures are nearly unchecked, and the cold values can be much lower still, as Si₃N₄'s was at 100 K.", "numerical_tests": "In tests on three to fourteen oxide cells each, other k-points, a higher cutoff or HSE06 moved the value at 300 K by under 2%. Twice the atoms moved Al₂O₃'s by 2%, and SiO₂'s by −1 ± 8%. VASP's force constants, with our own sum, agreed within 3% in two cells.", "at_300_k_w_per_m_k": 0.91, "its_standard_error_over_the_cells": 0.02, "by_cell_at_300_k_w_per_m_k": {"1": 0.99, "2": 0.935, "3": 0.898, "4": 0.835, "5": 0.936, "6": 0.868}, "thermal_diffusivity_at_300_k_mm2_per_s": 0.533, "by_temperature_w_per_m_k": {"100 K": 0.444, "150 K": 0.623, "200 K": 0.749, "250 K": 0.841, "300 K": 0.91, "400 K": 1.01, "500 K": 1.07, "600 K": 1.11}}, "minimum_thermal_conductivity": {"method": "Cahill and Pohl's formula, for comparison, with the speeds of sound from Voigt's averages of VASP's r²SCAN+rVV10 elastic constants. For those a learned potential proposed how the ions follow a strain.", "known_error": "For about 75 oxides and nitrides, the value at 300 K was a median 1.0 times the measured one, and 0.7 to 1.6 for eight in ten. Such cells' Young's moduli average about a fifth under the measured ones, so the speeds are probably a tenth low.", "longitudinal_and_transverse_speeds_km_per_s": [5.94, 3.55], "at_300_k_w_per_m_k": 1.1, "at_high_temperature_w_per_m_k": 1.2}, "thermodynamics": {"method": "Our harmonic sums over the same r²SCAN+rVV10 modes of our DFT code, at constant volume.", "known_error": "They weren't checked against measurements. They leave out anharmonicity, expansion, the glass transition and the configurational entropy.", "heat_capacity_j_per_g_k": {"100 K": 0.262, "150 K": 0.415, "200 K": 0.544, "250 K": 0.652, "300 K": 0.743, "400 K": 0.882, "500 K": 0.977, "600 K": 1.04}, "vibrational_entropy_at_300_k_j_per_k_and_mole_of_atoms": 14.1, "zero_point_energy_mev_per_atom": 103.0}, "vibrations": {"method": "Our sums over the same harmonic r²SCAN+rVV10 modes and Allen–Feldman diffusivities of our DFT code, with the cells pooled. A participation ratio is 1 where all atoms share a mode's energy equally.", "known_error": "They weren't checked against measurements. In four cells of various glasses, VASP's wavenumbers agreed within about 5 cm⁻¹ (root mean square). So small a cell describes the lowest band poorly, and overstates a localised mode's participation ratio.", "columns": ["per cent of the modes", "their mean diffusivity in mm²/s", "per cent of the conductivity at 300 K", "their mean participation ratio at Γ", "per cent of the infrared intensity at Γ, by the Born charges of every cell"], "by_wavenumber_per_cm": {"0 to 100": [5.7, 0.944, 16.8, 0.49, 0.1], "100 to 200": [11.5, 0.789, 27.1, 0.51, 0.4], "200 to 300": [12.5, 0.62, 21.7, 0.48, 1.6], "300 to 400": [13.4, 0.447, 14.9, 0.49, 4.6], "400 to 500": [11.3, 0.327, 8.1, 0.46, 10.4], "500 to 600": [5.8, 0.282, 3.0, 0.37, 3.5], "600 to 700": [5.4, 0.398, 3.1, 0.36, 3.5], "700 to 800": [7.1, 0.314, 2.6, 0.31, 5.5], "800 to 900": [6.6, 0.163, 1.0, 0.22, 7.7], "900 to 1000": [2.9, 0.047, 0.1, 0.08, 9.0], "1000 to 1100": [8.5, 0.162, 0.7, 0.19, 37.6], "1100 to 1200": [7.0, 0.269, 0.7, 0.22, 13.3], "1200 to 1300": [2.4, 0.225, 0.2, 0.12, 2.8]}}, "dielectric_response": {"method": "Perturbation theory in r²SCAN+rVV10 by our DFT code, on a shifted 2×2×2 mesh, with the ions' part from the harmonic modes at Γ. One soft mode can dominate that part in a cell, so these are medians over every cell.", "known_error": "These weren't themselves checked against measurements. In 356 oxide cells both constants were a median 2% above those of a method in VASP, whose static constant erred by about 25% against measured oxides. That one was 1.6 to 1.8 times too high for five of nine films with much La or Zr, and only 0.4 to 0.6 of the four highest measured constants, those of Nb₂O₅, SrTa₂O₆, LaLuO₃ and a bismuth borate.", "electronic_dielectric_constant": 2.21, "static_dielectric_constant": 4.23, "mean_born_charges_e": {"Al": 2.62, "O": -1.61, "Si": 3.18}}, "run_times": ["r²SCAN+rVV10 relaxation, perturbation theory with a field and Allen–Feldman sums in our DFT code, 6 runs (99 to 102 atoms): 429 to 691 s each on 16 vCPUs (AMD EPYC)."]}